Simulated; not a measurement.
{"formula": "ScGaO3", "space_group": "P6_3cm", "property": "surface energy and band edges", "of": {"face": "(2 1 -3 0)", "terminations": ["Ga0.5O (out of ScGaO3), with half a plane of O at 0.47 Å, ScGa0.5O (out of ScGaO) at 0.63 Å, half a plane of O at 0.78 Å and ScGaO3 at 1.25 Å beneath it as cut", "half a plane of O, with 0.5 Ga (out of ScGaO) at 0.16 Å, half a plane of O at 0.31 Å, ScGa0.5O2 (out of ScGaO3) at 0.78 Å and ScGaO3 at 1.40 Å beneath it as cut"]}, "method": {"name": "r²SCAN on a slab, with HSE06 for the band edges that are marked so", "program": "dft", "known_error": "In our tests on ten faces, ionisation energies were on average 0.4 eV off in HSE06 and 0.8 in r²SCAN, and up to 1.1 and 1.7 too low (MgO), and seven faces' affinities 0.3 and 0.4 eV off on average, and up to 0.9 and 1.2; the surface energy is untested."}, "notes": ["The band edges are the crystal's own, and leave out the face's states in the gap, which either side may hold.", "The cut isn't flat, but goes round some atoms.", "The cut breaks 11.5 Sc–O (2.13 to 2.19 Å) and 5.7 Ga–O (1.92 to 1.93 Å) bonds per nm², for the two new faces together.", "The slab's two sides differ, so its energy and stress are their means, and any pair of numbers is in the order of the terminations.", "The slab is bare and stoichiometric. A learned potential (PET-OMat) chose its cut and starting positions, from which r²SCAN relaxed it, with its middle held. A reconstruction may have been missed.", "The remaining notes are on the crystal's structure and ground state.", "The gap in r²SCAN is typically 20 to 30% too narrow, by our tests."], "structure": {"cell": {"a": 5.719, "c": 11.507}, "sites": [["Sc", "2a", 0, 0, 0], ["Sc", "4b", "1/3", "2/3", 0.0386], ["Ga", "6c", 0.3339, 0, 0.2731], ["O", "2a", 0, 0, 0.2988], ["O", "4b", "1/3", "2/3", 0.2519], ["O", "6c", 0.306, 0, 0.106], ["O", "6c", 0.3611, 0, 0.438]], "relaxed_in": "r²SCAN", "starting_structure": "a calculated one from the Materials Project", "slab": {"atoms": 270, "thickness_A": 16.8, "surface_cell": {"a": 11.51, "b": 15.13, "gamma": 90.0}}}, "values": {"mean_surface_energy_J_per_m2": 1.25, "ionisation_energy_eV": [6.64, 6.66], "electron_affinity_eV": [2.71, 2.73], "ionisation_energy_hse06_eV": [7.28, 7.3], "electron_affinity_hse06_eV": [2.29, 2.31], "filled_surface_states_above_valence_top_eV": 0.2, "mean_tensile_surface_stress_averaged_over_directions_N_per_m": 1.6, "outer_atoms_move_out_from_slab_middle_A": [{"O": -0.01, "Ga": -0.21}, {"O": 0.0}]}, "ground_state": {"method": "r²SCAN", "program": "dft", "energy_above_hull_meV_per_atom": 0, "magnetic_order": "none"}, "run_times": {"this_property": ["The learned potential PET-OMat, first guess at the structure, which DFT may not use (30 atoms): 16 s on 4 vCPUs (AMD EPYC).", "The learned potential PET-OMat, screening and relaxations of candidate slabs, 5 runs: from 8 s (at most 128 atoms) to 5.7 min (at most 200 atoms, 4 faces) on 16 vCPUs (AMD EPYC), summing to 18 min.", "r²SCAN relaxation in a fixed cell, 3 runs (4 k-points, cell with vacuum): from 94 s (120 atoms, 5 steps) to 3.0 min (180 atoms, 5 steps) on 16 vCPUs, summing to 6.3 min.", "r²SCAN relaxation in a fixed cell (90 atoms, 6 k-points, cell with vacuum, 6 steps): 2.0 min on 4 vCPUs (AMD EPYC 9R45).", "r²SCAN single point (120 atoms, 6 k-points, cell with vacuum): 5 s on one H100 GPU.", "r²SCAN single point, 3 runs: from 23 s (30 atoms, 54 k-points) to 1.8 min (90 atoms, 8 k-points, cell with vacuum) on 4 vCPUs, summing to 2.8 min.", "r²SCAN single point, 4 runs: from 12 s (30 atoms, 52 k-points) to 3.8 min (270 atoms, 4 k-points, cell with vacuum) on 16 vCPUs, summing to 8.5 min.", "r²SCAN single point with band energies, 3 runs (cell with vacuum): from 3.6 min (150 atoms, 8 k-points, bands at 18 k-points) to 13 min (270 atoms, 4 k-points, bands at 14 k-points) on 16 vCPUs (AMD EPYC), summing to 21 min.", "HSE06 single point with band energies (30 atoms, 32 k-points, bands at 1 k-point): 74 s on 16 vCPUs (AMD EPYC).", "r²SCAN single point with band energies (30 atoms, 32 k-points, bands at 1 k-point): 9 s on 4 vCPUs (AMD EPYC).", "r²SCAN single point, 5 runs (cell with vacuum): from 26 s (90 atoms, 6 k-points) to 3.0 min (270 atoms, 4 k-points) on 16 vCPUs (AMD EPYC), summing to 6.5 min.", "HSE06 single point, 3 runs (cell with vacuum): from 4.1 min (90 atoms, 6 k-points) to 6.4 min (180 atoms, 2 k-points) on 16 vCPUs (AMD EPYC), summing to 16 min.", "r²SCAN relaxation in a fixed cell, 2 runs (cell with vacuum): 70 s (150 atoms, 6 k-points, 4 steps) and 5.9 min (270 atoms, 4 k-points, 6 steps) on 16 vCPUs (AMD EPYC).", "Together these used 23 vCPU-hours and 5 s of an H100.", "These runs were for 3 cuts of its faces together."]}}